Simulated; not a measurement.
{"formula": "Ca8InAl2", "space_group": "Immm", "property": "plasma frequency and Fermi velocity", "method": {"name": "r²SCAN", "program": "The DFT code and BoltzTraP2 26.3.1", "known_error": "In our tests on 28 metals, its plasma frequencies missed the measured ones by 13% in the median and were mostly too high, most of all in the magnets Fe and FeSn, at 1.7 and 2.6 times the measured."}, "notes": ["BoltzTraP2 interpolated the bands from 249 irreducible k-points. The sums over the Fermi surface are at 300 K, without spin–orbit coupling. The plasma frequency is Drude's, unscreened. All electrons are taken to have one mean free path λ, which isn't calculated. Correlations that make electrons heavier are left out.", "These are the figures of the magnetic order that is given, and can change much with that order."], "caution": "The crystal's structure or ground state is in some doubt; see the notes after the results.", "values": {"plasma_frequency_eV": 2.01, "rms_fermi_velocity_1e5_m_per_s": 3.57, "resistivity_times_mean_free_path_1e-16_ohm_m2": 46.2, "lowest_plasma_frequency_eV": 1.65, "highest_plasma_frequency_eV": 2.23, "resistivity_times_mean_free_path_along_best_axis_1e-16_ohm_m2": 37.7, "resistivity_times_mean_free_path_along_worst_axis_1e-16_ohm_m2": 70.7, "spin_polarisation_of_current_percent": 7}, "structure": {"cell": {"a": 5.387, "b": 8.016, "c": 16.301}, "sites": [["Ca", "4g", 0, 0.2862, 0], ["Ca", "4i", 0, 0, 0.1652], ["Ca", "8l", 0, 0.2255, 0.3462], ["In", "2b", 0, 0.5, 0.5], ["Al", "4j", 0.5, 0, 0.314]], "relaxed_in": "r²SCAN", "starting_structure": "a calculated one from the Alexandria database"}, "ground_state": {"method": "r²SCAN", "program": "dft", "energy_above_hull_meV_per_atom": 49, "magnetic_order": "ferromagnetic", "kind_of_order_is_decided_in_this_method": false}, "notes_on_the_results": {"notes": ["The plasma frequency is 2.23 eV along b, 2.11 along a and 1.65 along c, with a root mean square of 2.01.", "The resistivity times λ is 37.7 × 10⁻¹⁶ Ω m² along b, 41.2 along a and 70.7 along c, with a harmonic mean of 46.2.", "The mean plasma frequency is 1.47 eV for the majority spin and 1.37 eV for the minority spin, which add in squares. In these sums the two spins have 0.26 and 0.13 states per eV and atom, with root-mean-square velocities of 3.20 and 4.20 × 10⁵ m/s. With one relaxation time, the current's spin polarisation is 7%, in favour of the majority spin.", "The remaining notes are on the crystal's structure and ground state.", "The magnetic order is undecided, since the lowest states are too close to rank with confidence. DFT often gives a metal weak moments that the real one lacks, so this one's may not be real."]}, "run_times": {"this_property": ["r²SCAN single point with band energies, 5 runs (11 atoms, 243 k-points, spin-polarised): from 26 s (bands at 110 k-points) to 54 s (bands at 320 k-points) on 16 vCPUs, summing to 3.6 min.", "BoltzTraP2, band interpolation and Boltzmann transport, 3 runs (11 atoms, 16 bands): from 4 s (42 irreducible k-points) to 5 s (249 irreducible k-points) on 4 vCPUs (AMD EPYC), summing to 13 s.", "Together these used 59 vCPU-minutes."]}}